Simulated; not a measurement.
{"formula": "La2Ir4GeAs3", "space_group": "P-4m2", "property": "relaxed structure and formation energy", "method": {"name": "r²SCAN", "program": "our DFT code", "known_error": "On compounds other than oxides and halides in our tests, it missed measured formation enthalpies by 0.06 eV per atom and volumes by 1.6% on average. Its competing phases and elements may have used any of our builds. Put on one zero, their energies agreed within 0.13 meV per atom in nine of ten, but about one magnetic run in fifty ended in another state."}, "notes": ["A learned potential took the relaxation's first steps, and DFT finished it. No distortion of lower symmetry was looked for, except any that an order of spins or orbitals brings, so the crystal may be unstable against one.", "The values with spin–orbit coupling rest on a further run, with no atom moved. All the others leave it out. In our tests on six compounds, our DFT code and VASP differed by 0.01 eV per atom on average in the coupling's effect on the formation energy.", "The hull is built from a list of measured and predicted phases of these elements, in the same method. Most of those were relaxed by a learned potential and then loosely by DFT, which in a few left the potential's cell as it was.", "In our tests the cohesive energies of 22 transition metals missed by 0.4 eV per atom on average, and a compound carries its elements' errors in proportion.", "The states at the Fermi level are averaged over about 0.1 eV.", "A label such as Ir1 counts that element's sites, in the structure's order.", "Our list of phases has no other structure of this formula, so none was compared."], "structure": {"cell": {"a": 4.284, "c": 10.142}, "sites": [["La", "2g", 0, 0.5, 0.2554], ["Ir", "1a", 0, 0, 0], ["Ir", "1b", 0.5, 0.5, 0], ["Ir", "2g", 0, 0.5, 0.6211], ["Ge", "1c", 0.5, 0.5, 0.5], ["As", "1d", 0, 0, 0.5], ["As", "2g", 0, 0.5, 0.8625]], "relaxed_in": "r²SCAN", "before_relaxation": {"source": "a calculated one from the Alexandria database", "space_group": "P-4m2", "cell": {"a": 4.294, "c": 10.281}, "sites": [["La", "2g", 0, 0.5, 0.2531], ["Ir", "1a", 0, 0, 0], ["Ir", "1b", 0.5, 0.5, 0], ["Ir", "2g", 0, 0.5, 0.6239], ["Ge", "1c", 0.5, 0.5, 0.5], ["As", "1d", 0, 0, 0.5], ["As", "2g", 0, 0.5, 0.8627]]}}, "values": {"formation_energy_eV_per_atom": -0.876, "energy_above_hull_meV_per_atom": 29, "cohesive_energy_eV_per_atom": 5.76, "band_gap_eV": 0.0, "states_at_fermi_level_per_eV_per_atom": 0.52, "unenhanced_sommerfeld_coefficient_mJ_per_K2_per_mol_of_atoms": 1.23, "density_g_per_cm3": 11.99, "volume_Å3_per_atom": 18.62, "magnetic_order": "none", "formation_energy_with_spin_orbit_eV_per_atom": -0.861, "band_gap_with_spin_orbit_eV": 0.0, "states_at_fermi_level_with_spin_orbit_per_eV_per_atom": 0.52, "dimensions_of_bonding": 3, "is_polar": false, "nearest_neighbours_Å": {"Ir–As": 2.45, "Ir–Ge": 2.47, "La–As": 3.26}, "neighbours": {"La": "6 As (4 at 3.26 and 2 at 3.28 Å), 2 Ge at 3.28 Å and 8 Ir (4 at 3.28 and 4 at 3.36 Å) [LaAs₆ trigonal prism; 1 more As at 3.98 Å]", "Ir1 and Ir2": "4 As at 2.56 Å, 4 Ir at 3.03 Å and 4 La at 3.36 Å [IrAs₄ tetrahedron, angles 107 to 114°]", "Ir3": "3 As (1 at 2.45 and 2 at 2.47 Å), 2 Ge at 2.47 Å and 4 La at 3.28 Å", "Ge": "4 Ir at 2.47 Å, 4 As at 3.03 Å and 4 La at 3.28 Å", "As1": "4 Ir at 2.47 Å, 4 Ge at 3.03 Å and 4 La at 3.28 Å", "As2": "5 Ir (1 at 2.45 and 4 at 2.56 Å) and 4 La at 3.26 Å"}, "lowest_mixture_of_other_formulas": [{"formula": "LaIr2GeAs", "space_group": "P4/nmm", "share_of_atoms": 0.5, "formation_energy_eV_per_atom": -0.907, "structure_is_from": "OQMD"}, {"formula": "LaAs", "space_group": "Fm-3m", "share_of_atoms": 0.2, "formation_energy_eV_per_atom": -1.838, "structure_is_from": "the Materials Project"}, {"formula": "IrAs2", "space_group": "P2_1/c", "share_of_atoms": 0.15, "formation_energy_eV_per_atom": -0.555, "structure_is_from": "the Materials Project"}, {"formula": "Ir", "share_of_atoms": 0.15}], "energy_above_that_mixture_meV_per_atom": 29}, "notes_on_the_results": {"notes": ["Through its 6 As, La shares faces with 2 La, edges with 2 La, 9 Ir and 2 Ge, and corners with 8 La (La–As–La 125 to 137°), 10 Ir and 4 Ge. Through their 4 As, Ir1 and Ir2 each share edges with 4 La and 4 Ir, and corners with 8 La and 8 Ir (Ir–As–Ir 114 to 123°). Through its 3 As, Ir3 shares edges with 5 La and 2 Ge, and corners with 2 La, 10 Ir (Ir–As–Ir 104 to 123°) and 4 Ge. Through its 4 As, Ge shares edges with 4 La, 4 Ir and 4 Ge, and corners with 8 La, 8 Ir and 4 Ge (Ge–As–Ge 180°).", "The formation energy is relative to double hcp La, fcc Ir, diamond Ge and black As (not its usual form).", "No lower state came from starting with parallel or opposed spins."]}, "run_times": {"relaxation_and_ground_state": ["The learned potential PET-MAD, first guess at the structure, which DFT may not use (10 atoms): 11 s on 4 vCPUs (AMD EPYC).", "Our DFT code, r²SCAN single point, 12 runs (10 atoms): from 12 s (196 k-points, light settings) to 38 s (192 k-points, spin-polarised, light settings) on 4 vCPUs (AMD EPYC), summing to 4.3 min.", "Our DFT code, r²SCAN single point, 2 runs (20 atoms, spin-polarised, light settings): 14 s (98 k-points) and 24 s (128 k-points) on 16 vCPUs (AMD EPYC).", "Our DFT code, r²SCAN relaxation (10 atoms, 196 k-points, 5 steps): 31 s on 4 vCPUs (AMD EPYC).", "Our DFT code, r²SCAN single point with band energies (10 atoms, 256 k-points, bands at 126 k-points): 15 s on 16 vCPUs (AMD EPYC).", "Our DFT code, r²SCAN single point with density of states (10 atoms, 147 k-points, 1,176-point k-mesh for the density of states): 31 s on 4 vCPUs (AMD EPYC).", "Our DFT code, r²SCAN+SOC single point with density of states (10 atoms, 147 k-points, 1,176-point k-mesh for the density of states): 40 s on 16 vCPUs (AMD EPYC).", "Together these used 47 vCPU-minutes."]}}